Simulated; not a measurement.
{"material": "amorphous Zr₅₇Mg₂₉La₁₄ oxynitride with 50% N", "nominal_atomic_percent": {"La": 6.06, "Mg": 12.54, "N": 28.37, "O": 28.37, "Zr": 24.65}, "how_its_cells_were_made": "The learned potential PET-MAD-S 1.6 cooled 6 melts of about 99 atoms (starting temperature 3700 to 4100 K) at 82 to 260 K/ps, with its pressure corrected to DFT's, to 45% of their starting temperature, and then to 300 K in a few ps. VASP, in r²SCAN+rVV10 without spin, then relaxed each glass's atoms and volume at 0 K. Springs kept the hot anions from pairing. So fast a quench leaves more disorder than a real glass has, and the composition may really crystallise or unmix.", "cell": "Number 5 of 6. One cell's values scatter about the glass's.", "atoms_in_the_cell": {"La": 6, "Mg": 12, "N": 28, "O": 29, "Zr": 25}, "structure": {"method": "A learned potential's quench, last relaxed in r²SCAN+rVV10 by our DFT code.", "cubic_cell_side_angstrom": 11.168, "positions_angstrom": {"La": [[0.68, 6.0, 9.21], [4.42, 7.5, 4.89], [10.67, 2.07, 9.4], [7.06, 5.19, 2.45], [3.29, 10.05, 1.35], [3.56, 1.42, 8.58]], "Mg": [[6.91, 7.42, 7.51], [9.86, 7.37, 1.66], [0.76, 1.43, 6.21], [0.67, 10.14, 9.33], [2.67, 3.75, 10.32], [3.33, 7.79, 9.4], [8.17, 7.55, 4.56], [1.77, 6.45, 6.12], [4.13, 5.87, 0.56], [6.24, 10.63, 5.51], [6.11, 4.69, 5.67], [8.06, 10.81, 11.03]], "N": [[1.48, 6.05, 4.09], [7.45, 9.4, 9.26], [8.35, 8.87, 0.89], [10.35, 1.37, 4.97], [1.21, 0.46, 7.95], [1.48, 8.48, 6.0], [5.71, 8.82, 6.49], [2.68, 1.03, 2.48], [1.65, 10.99, 4.9], [3.66, 5.18, 5.6], [10.79, 10.68, 3.03], [7.05, 3.87, 9.97], [8.99, 3.88, 0.96], [11.08, 6.15, 6.88], [0.44, 3.49, 3.27], [4.48, 2.7, 3.85], [6.12, 6.26, 0.47], [7.91, 6.6, 9.19], [9.95, 4.36, 8.87], [3.11, 4.65, 1.91], [11.0, 8.34, 8.73], [2.85, 8.41, 3.09], [8.07, 1.34, 9.87], [7.63, 0.69, 1.75], [5.96, 2.96, 1.58], [5.54, 9.56, 0.94], [9.96, 10.55, 10.2], [6.45, 0.44, 7.77]], "O": [[0.04, 5.71, 1.83], [7.63, 9.42, 4.17], [4.04, 0.05, 6.34], [9.04, 1.81, 7.5], [0.8, 3.87, 10.71], [2.66, 6.52, 8.0], [7.3, 3.46, 4.22], [4.01, 5.11, 9.89], [7.66, 0.83, 4.89], [0.39, 8.41, 1.88], [5.65, 5.78, 7.46], [8.56, 7.15, 6.45], [2.72, 7.25, 0.15], [5.27, 7.84, 9.33], [3.55, 2.12, 10.85], [7.58, 3.88, 6.83], [9.41, 10.11, 6.65], [3.36, 9.72, 8.66], [6.37, 6.34, 4.44], [5.05, 3.09, 7.86], [10.05, 6.72, 10.91], [2.09, 2.43, 5.14], [2.33, 3.47, 8.37], [1.44, 10.36, 11.14], [9.75, 4.28, 5.4], [5.37, 11.13, 3.69], [11.08, 1.51, 1.15], [10.23, 8.61, 4.64], [9.03, 6.38, 3.2]], "Zr": [[2.65, 4.14, 4.08], [6.51, 8.2, 11.01], [7.58, 2.46, 0.4], [3.75, 4.77, 7.6], [8.84, 5.12, 10.35], [10.6, 8.16, 6.69], [8.76, 2.49, 5.53], [3.89, 2.7, 1.65], [3.52, 0.95, 4.43], [2.28, 10.2, 6.77], [9.24, 5.29, 7.13], [10.9, 10.53, 0.94], [7.05, 2.51, 8.34], [11.03, 3.63, 1.3], [6.01, 5.56, 9.55], [6.98, 10.05, 2.32], [8.38, 10.98, 8.25], [9.31, 8.37, 9.91], [9.4, 10.64, 4.63], [1.82, 6.84, 2.04], [0.64, 1.31, 3.36], [6.38, 1.88, 3.34], [5.45, 9.74, 8.2], [1.02, 9.16, 3.98], [10.79, 5.29, 3.9]]}}, "density": {"method": "The volume that VASP's r²SCAN+rVV10 gave after the learned potential's quench.", "known_error": "It was 4% from the measured density (root mean square) in 45 oxide glasses and dense films.", "g_per_cm3": 5.08}, "thermal_conductivity": {"method": "Calculated by the harmonic theory of Allen and Feldman, in r²SCAN+rVV10 without spin, by our plane-wave PAW DFT code. That relaxed the cell's atoms again at its volume, to 0.003 eV/Å, and found its force constants by perturbation theory, at 500 eV and Γ. They were interpolated to 4×4×4 wavevectors, with the long-ranged forces of the Born charges. A mode's diffusivity sums its couplings to the others by the heat flux, and we gave that sum's delta function a Gaussian's standard deviation of 1.1 meV, which is four spacings of the lower half of the modes. The modes have Bose–Einstein statistics, and the structure is frozen at every temperature. Anharmonicity, the long free paths of sound waves, any electrons' heat and a film's interfaces are left out.", "known_error": "It usually reads low, and it failed its check on films. For about 55 bulk oxide glasses at room temperature, it gave a median 0.8 of the measured value, and 0.65 to 1.1 for eight in ten. About a quarter of those were measured as diffusivities, which we multiplied by our own heat capacities. For 19 oxide and nitride films the median was 0.8 too, but that range was 0.5 to 1.6, and it predicted the changes between one laboratory's films no better than assuming none. In–Zn and In–Ga–Zn oxides read 0.45 to 0.75, and no oxide of Hf or Zr could be checked. Other temperatures are nearly unchecked, and the cold values can be much lower still, as Si₃N₄'s was at 100 K.", "at_300_k_w_per_m_k": 0.88, "along_x_y_and_z_at_300_k_w_per_m_k": [0.865, 0.901, 0.874], "by_temperature_w_per_m_k": {"100 K": 0.425, "150 K": 0.603, "200 K": 0.731, "250 K": 0.819, "300 K": 0.88, "400 K": 0.954, "500 K": 0.994, "600 K": 1.02}}, "dielectric_response": {"method": "Perturbation theory in r²SCAN+rVV10 by our DFT code, on a shifted 2×2×2 mesh, with the ions' part from the harmonic modes at Γ. One soft mode can dominate that part in a cell.", "known_error": "These weren't themselves checked against measurements. In 356 oxide cells both constants were a median 2% above those of a method in VASP, whose static constant erred by about 25% against measured oxides. That one was 1.6 to 1.8 times too high for five of nine films with much La or Zr, and only 0.4 to 0.6 of the four highest measured constants, those of Nb₂O₅, SrTa₂O₆, LaLuO₃ and a bismuth borate.", "electronic_dielectric_constant": 5.64, "static_dielectric_constant": 24.3, "mean_born_charges_e": {"La": 4.25, "Mg": 2.08, "N": -3.2, "O": -2.6, "Zr": 4.59}}, "notes_on_the_results": {"remarks": ["1 of the 6 melts showed Bragg peaks at first, and ended amorphous only when cooled again, faster."]}, "run_times": ["r²SCAN+rVV10 relaxation, perturbation theory with a field and Allen–Feldman sums in our DFT code (100 atoms): 702 s on 16 vCPUs (AMD EPYC)."]}